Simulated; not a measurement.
{"formula": "BaHfN2", "space_group": "P4/nmm", "property": "Seebeck coefficient against doping and temperature", "of": {"carriers": "electrons"}, "method": {"name": "Boltzmann equation at a constant relaxation time, on HSE06's bands with spin–orbit coupling, as our own script fitted them to its levels and r²SCAN's", "program": "The DFT code and BoltzTraP2 26.3.1", "known_error": "In our only tests with gaps over 1 eV in r²SCAN, on three oxides and TiCoSb, whose gaps reach 2.2 eV, it fell short of all 14 measured coefficients, typically by a third. Our checks add no k-points between the lines that a note describes, so a value can occasionally be off by several times what they show, above all where many bands cross near an edge, as in a supercell."}, "notes": ["Each mass is that of one parabolic band with as many electrons and the same conductivity or Seebeck coefficient.", "While one sign of carrier conducts, the coefficient depends on how the relaxation time changes with energy, and not on its length. The second set of values has scattering in proportion to the density of states, which in doped crystals missed measurements by more, nearly always falling short, and sometimes had the wrong sign.", "Doping only moves the Fermi level in the static crystal's bands, which is crude at 10²¹ per cm³. Phonon drag and polarons are left out, and whether the crystal can be so doped or so heated isn't calculated.", "The remaining notes are on the crystal's structure and ground state.", "The gap in r²SCAN is typically 20 to 30% too narrow, by our tests."], "caution": "Some of these results are doubtful; see the notes after them.", "structure": {"origin_choice": 2, "cell": {"a": 4.132, "c": 8.394}, "sites": [["Ba", "2c", 0.25, 0.25, 0.3486], ["Hf", "2c", 0.25, 0.25, 0.9145], ["N", "2a", 0.75, 0.25, 0], ["N", "2c", 0.25, 0.25, 0.679]], "relaxed_in": "r²SCAN", "starting_structure": "a calculated one from the Materials Project"}, "values": {"net_doping_per_cm3": [1e+18, 1e+19, 1e+20, 1e+21], "seebeck_coefficient_microvolt_per_K": {"300 K": [-456, -258, -75, -31], "600 K": [-522, -324, -136, -57], "900 K": [-572, -374, -186, -83]}, "seebeck_coefficient_with_scattering_by_density_of_states_microvolt_per_K": {"300 K": [-451, -253, -63, 26], "600 K": [-502, -304, -104, 19], "900 K": [-533, -334, -136, 6]}, "seebeck_coefficient_by_axis_microvolt_per_K": {"a": {"300 K": [-456, -258, -75, -25], "600 K": [-522, -324, -135, -48], "900 K": [-569, -372, -182, -72]}, "c": {"300 K": [null, null, null, -107], "600 K": [null, null, null, -156], "900 K": [null, null, -442, -188]}}, "conductivity_over_relaxation_time_1e18_per_ohm_m_s": {"300 K": [0.086, 0.86, 8.2, 57], "600 K": [0.082, 0.82, 7.9, 55], "900 K": [0.078, 0.77, 7.4, 54]}, "conductivity_over_relaxation_time_by_axis_1e18_per_ohm_m_s": {"a": {"300 K": [0.13, 1.3, 12, 79], "600 K": [0.12, 1.2, 12, 76], "900 K": [0.12, 1.2, 11, 73]}, "c": {"300 K": [null, null, null, 12], "600 K": [null, null, null, 14], "900 K": [null, null, 0.33, 16]}}, "fermi_level_above_the_conduction_band_bottom_eV": {"300 K": [-0.08, -0.02, 0.09, 0.46], "600 K": [-0.21, -0.08, 0.08, 0.44], "900 K": [-0.35, -0.17, 0.05, 0.42]}, "conductivity_mass_in_electron_masses": {"300 K": [0.33, 0.33, 0.34, 0.5], "600 K": [0.34, 0.34, 0.36, 0.51], "900 K": [0.36, 0.36, 0.38, 0.53]}, "seebeck_mass_in_electron_masses": {"300 K": [0.75, 0.73, 0.56, 1.0], "600 K": [0.63, 0.62, 0.57, 0.97], "900 K": [0.61, 0.61, 0.61, 0.96]}, "highest_power_factor_over_relaxation_time_1e10_W_per_m_K2_s": {"300 K": 7.0, "600 K": 18, "900 K": 37}, "doping_at_that_power_factor_per_cm3": {"300 K": 3e+19, "600 K": 1e+21, "900 K": 1e+21}, "seebeck_coefficient_at_that_power_factor_microvolt_per_K": {"300 K": -167, "600 K": -57, "900 K": -83}, "with_a_coefficient_of_at_least_100_microvolt_per_K": {"highest_power_factor_over_relaxation_time_1e10_W_per_m_K2_s": {"600 K": 15, "900 K": 31}, "doping_at_that_power_factor_per_cm3": {"600 K": 7e+19, "900 K": 5e+20}, "seebeck_coefficient_at_that_power_factor_microvolt_per_K": {"600 K": -159, "900 K": -100}}, "gap_of_these_bands_eV": 2.21}, "ground_state": {"method": "r²SCAN", "program": "dft", "energy_above_hull_meV_per_atom": 0, "magnetic_order": "none"}, "notes_on_the_results": {"notes": ["The bands are r²SCAN's, corrected by a fit to HSE06's own levels at 46 k-points. Near the edges the fit misses a point that is left out of it by about 3 meV, on average.", "The bands have a gap of 2.21 eV, against a gap of 1.60 eV in r²SCAN with spin–orbit coupling.", "Within 0.3 eV of their bottom, the conduction bands have minima at Γ (one valley) and at Γ (one valley, 0.17 eV higher).", "The sums count the calculated bands' states within 1.2 eV of the band edges, with BoltzTraP2's limit on the Fermi function's argument (fd._FD_XMAX) set to 60. For the second set, our script finds the mean squared velocity at each energy in bins of 0.005 meV, on up to eight randomly shifted k-meshes.", "BoltzTraP2 interpolated the bands from 360 k-points that symmetry leaves distinct, and misses further points near the edges by about 1 meV. The crystal's lattice planes lie up to 8.4 Å apart, so each k-point near a band edge was put on a line of 12 across the zone, at right angles to those planes. As a check, the sums were repeated with lines of half as many, and with a Fourier series that is smoother from one line to the next, each time with other random shifts. That changes the given tables of Seebeck coefficients and conductivities by 3% or less, with a coefficient's size taken as at least 86 μV/K and at most 500. Any that it changes by over 5%, or doesn't give, is null, as is an axis's coefficient wherever its conductivity is. So is any mass or power factor that rests on one, or itself changes by over 10%, or whose best doping isn't settled. The values along an axis are null wherever it conducts under 2% as well as the best, since the fit's errors of a few meV can exceed the bands' own dispersion along it.", "The values without an axis are for grains of all orientations side by side. It can conduct under 5% as well along c as it does at best, so the coefficient there is of little use.", "The highest power factor is sought among the dopings of 10¹⁷ to 10²¹ per cm³ that give the coefficient the carriers' own sign, and leave the Fermi level within 0.5 eV of the gap. At 600 and 900 K it is still rising at one of those limits. At 600 and 900 K its coefficient is under 100 μV/K in size, so the carriers' own conduction of heat would leave a poor thermoelectric."]}, "run_times": {"this_property": ["r²SCAN+SOC single point with band energies, 5 runs (8 atoms, 64 k-points): from 13 s (bands at 40 k-points) to 20 s (bands at 109 k-points) on 16 vCPUs, summing to 80 s.", "r²SCAN+SOC single point with band energies, 2 runs (8 atoms, 64 k-points): 13 s (bands at 10 k-points) and 19 s (bands at 12 k-points) on 4 vCPUs (AMD EPYC).", "Gaussian-process model of a hybrid's correction to the bands, 3 runs: 2 s each on 4 vCPUs, summing to 6 s.", "HSE06+SOC single point with band energies, 2 runs (8 atoms, 32 k-points, light settings): 70 s (bands at 20 k-points) and 75 s (bands at 16 k-points) on 16 vCPUs (AMD EPYC).", "BoltzTraP2, band interpolation and Boltzmann transport, 3 runs (8 atoms, 9 bands): from 27 s (246 irreducible k-points) to 28 s (360 irreducible k-points) on 4 vCPUs (AMD EPYC), summing to 83 s.", "BoltzTraP2, band interpolation and search for valleys (8 atoms, 9 bands, 205 irreducible k-points): 6 s on 4 vCPUs (AMD EPYC).", "Together these used 68 vCPU-minutes."]}}